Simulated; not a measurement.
{"material": "amorphous Sb₂₄As₁₀Te₅₈Se₈", "nominal_atomic_percent": {"As": 10.0, "Sb": 24.0, "Se": 8.0, "Te": 58.0}, "how_its_cells_were_made": "A learned potential (a NEP) cooled 6 melts of about 100 atoms (starting temperature 1200 K) at 0.7 K/ps, under 0.3 GPa, and another, PET-MAD, annealed them. VASP, in r²SCAN+rVV10 without spin, then relaxed each glass's atoms and volume at 0 K. The melts were cooled under a load, which was chosen to bring six trial glasses near their measured densities. So fast a quench leaves more disorder than a real glass has, and the composition may really crystallise or unmix.", "remarks": ["Some of these results are doubtful; see the notes after them."], "cell": "Number 5 of 5. One cell's values scatter about the glass's.", "atoms_in_the_cell": {"As": 10, "Sb": 24, "Se": 8, "Te": 58}, "structure": {"method": "A learned potential's quench, last relaxed in r²SCAN+rVV10 by our DFT code.", "cubic_cell_side_angstrom": 15.082, "positions_angstrom": {"As": [[12.62, 7.09, 4.04], [14.38, 14.85, 3.05], [12.85, 6.77, 6.54], [9.17, 9.65, 12.34], [12.57, 10.37, 8.78], [8.68, 6.12, 6.67], [14.26, 12.99, 5.41], [5.36, 10.06, 12.21], [7.09, 8.53, 13.15], [10.51, 3.84, 5.0]], "Sb": [[4.17, 11.41, 5.78], [5.96, 8.04, 8.81], [2.23, 6.22, 0.61], [7.6, 9.67, 5.06], [9.82, 4.32, 12.46], [0.93, 10.15, 10.12], [14.91, 14.71, 14.01], [11.63, 12.56, 5.64], [4.36, 3.01, 1.97], [8.57, 1.46, 0.11], [13.01, 2.18, 10.41], [8.19, 12.78, 1.52], [0.3, 10.75, 6.38], [7.9, 3.41, 9.19], [14.47, 5.29, 3.17], [11.01, 4.95, 1.28], [5.08, 7.28, 3.28], [14.54, 4.01, 13.71], [3.32, 13.78, 1.13], [1.23, 5.7, 9.41], [10.91, 13.92, 8.16], [3.02, 1.85, 9.1], [5.42, 13.63, 8.52], [5.41, 0.26, 12.25]], "Se": [[6.56, 5.38, 7.37], [3.3, 4.52, 8.3], [1.84, 11.78, 8.26], [7.63, 7.32, 3.64], [2.05, 10.91, 4.45], [12.12, 3.07, 3.35], [4.96, 8.98, 6.02], [2.24, 8.78, 14.72]], "Te": [[8.21, 3.78, 1.78], [5.81, 12.2, 13.66], [4.76, 2.8, 11.09], [4.93, 4.17, 4.56], [13.88, 1.36, 0.95], [0.21, 7.43, 7.33], [11.29, 2.84, 14.38], [5.04, 5.83, 0.71], [1.07, 1.22, 4.39], [13.72, 6.31, 0.54], [3.58, 0.29, 3.5], [6.83, 6.67, 11.31], [7.21, 3.21, 13.44], [1.62, 11.91, 12.28], [14.85, 14.94, 7.03], [0.53, 12.99, 1.68], [14.63, 10.81, 13.91], [4.78, 9.46, 1.45], [3.43, 14.1, 10.57], [11.15, 2.05, 6.84], [12.03, 14.19, 13.02], [7.3, 13.82, 4.52], [11.76, 9.23, 6.55], [1.66, 3.41, 1.49], [9.81, 1.85, 10.87], [2.54, 5.28, 5.5], [1.8, 5.46, 12.79], [8.37, 1.39, 7.2], [13.74, 3.48, 5.89], [7.42, 14.47, 10.3], [6.48, 10.68, 9.93], [9.73, 9.59, 2.88], [10.36, 11.52, 9.56], [13.43, 14.29, 9.41], [14.02, 9.2, 3.41], [0.35, 1.67, 11.89], [12.47, 11.54, 12.27], [8.51, 12.95, 13.69], [10.15, 5.0, 8.64], [1.67, 7.13, 3.42], [6.36, 15.05, 1.37], [5.52, 11.65, 3.23], [0.39, 8.01, 12.99], [8.07, 12.31, 6.68], [14.89, 3.08, 8.4], [8.19, 2.66, 4.46], [2.9, 8.14, 9.72], [9.22, 6.66, 14.9], [10.7, 14.14, 1.62], [12.56, 8.4, 10.47], [8.58, 8.64, 7.66], [9.86, 7.61, 10.75], [10.91, 14.97, 4.29], [12.02, 11.09, 2.61], [2.79, 0.55, 14.21], [4.88, 1.05, 7.11], [10.75, 8.92, 14.29], [12.93, 4.98, 11.59]]}}, "density": {"method": "The volume that VASP's r²SCAN+rVV10 gave after the learned potential's quench.", "known_error": "It was about 4% under the measured density in 32 chalcogenide glasses and films.", "g_per_cm3": 5.67}, "thermal_conductivity": {"method": "Calculated by the harmonic theory of Allen and Feldman, in r²SCAN+rVV10 without spin, by our plane-wave PAW DFT code. That relaxed the cell's atoms again at its volume, to 0.003 eV/Å, and found its force constants by perturbation theory, at 300 eV and Γ. They were interpolated to 4×4×4 wavevectors. The long-ranged forces of the Born charges are left out in this cell, where the filled and empty levels at that k-point, which may be a defect's, lie within 0.5 eV, and the levels there are smeared by 0.05 eV. A mode's diffusivity sums its couplings to the others by the heat flux, and we gave that sum's delta function a Gaussian's standard deviation of 0.28 meV, which is four spacings of the lower half of the modes. The modes have Bose–Einstein statistics, and the structure is frozen at every temperature. Anharmonicity, the long free paths of sound waves, any electrons' heat and a film's interfaces are left out.", "known_error": "It usually reads low, and it failed its check on changes. For about 35 chalcogenide glasses and films at room temperature, it gave a median of about 0.75 of the measured value, and 0.6 to 1.15 for eight in ten. Most bulk selenides read about 0.7, as did Ge₂Sb₂Te₅, the best-measured film, while one laboratory's films and two Te-rich glasses mostly read high. It followed the changes among bulk Ge–Ga–Se glasses, but among like tellurides it did worse than assuming none. Other temperatures are unchecked, and many such glasses soften or crystallise below 600 K.", "cautions": ["Some of these results are doubtful; see the notes after them."], "at_300_k_w_per_m_k": 0.15, "along_x_y_and_z_at_300_k_w_per_m_k": [0.152, 0.141, 0.157], "by_temperature_w_per_m_k": {"100 K": 0.141, "150 K": 0.146, "200 K": 0.148, "250 K": 0.149, "300 K": 0.15, "400 K": 0.15, "500 K": 0.151, "600 K": 0.151}, "notes_on_the_results": {"cautions": ["In this cell, some interpolated modes away from Γ are imaginary, and are left out."]}}, "notes_on_the_results": {"remarks": ["1 of the 6 melts ended with crystallites or stacked layers, and is left out."]}, "run_times": ["r²SCAN+rVV10 relaxation, perturbation theory and Allen–Feldman sums in our DFT code (100 atoms): 3,186 s on 16 vCPUs (AMD EPYC)."]}